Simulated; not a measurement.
{"formula": "Cs2KIrCl6", "space_group": "Fm-3m", "property": "orbital make-up of the electronic states", "method": {"name": "r²SCAN+rVV10, with Löwdin's projections of the states", "program": "our DFT code", "known_error": "In our tests on 61 crystals, our DFT code and VASP agreed within 0.05 eV on a centre and 1 point on a share nine times in ten, but another choice of orbitals often changes a share by 10 to 60% of itself, and typically moves a centre by 0.1 eV, or by 0.3 for an early metal's d and 0.7 for a metal's p."}, "notes": ["Our DFT code projects the states on free atoms' orbitals, made orthogonal by Löwdin's method, and our own script averages over energy, so counts and shares are approximate.", "A shell's centre is the mean energy of the middle 80% of its filled states, over all its element's atoms, and its marks are the means around their 10% and 90% points. Its count includes its share of the bonds, so a formally empty shell has one too.", "Energies are from the valence-band top, and states are counted down to −12 eV, or −17 for Cs 5p, K 3p and Cl 3p. A shell may have gaps between its marks, so its centre is a mean and needn't be a level. Weight in a distant band can pull a mark far out, and the centre too.", "The shares of the highest filled and the lowest empty state are means over any states that are degenerate with them. Those within 0.3 eV can differ, since a flatter band nearby can outweigh that state.", "The rest of the states lies in shells that aren't named, such as most elements' outer s, or in no orbital, as between the atoms. Most metals' empty p shells aren't projected on, so their neighbours' counts and shares take in part of that weight.", "The empty d shell of Cs isn't projected on, so the other atoms' shares take in part of that weight.", "These states are calculated without spin–orbit coupling, which would split Cs 5p and Ir 5d.", "The remaining notes are on the crystal's structure and ground state.", "In our tests on compounds of Rh, Ir, Pd, Pt or Au with oxygen or a halogen, the gap in r²SCAN+rVV10 was typically 30 to 50% narrower than HSE06's, which may itself be too wide.", "With spin–orbit coupling a gap in r²SCAN+rVV10 is usually too narrow, so it needn't be nearer the real one than the gap without."], "values": {"filled_shells": {"Cs 5p": {"electrons_per_atom": 6.0, "centre_eV": -7.36, "lower_mark_eV": -7.4, "upper_mark_eV": -7.2}, "K 3p": {"electrons_per_atom": 6.0, "centre_eV": -12.88, "lower_mark_eV": -13.1, "upper_mark_eV": -12.9}, "Ir 5d": {"electrons_per_atom": 7.4, "centre_eV": -2.1, "lower_mark_eV": -4.9, "upper_mark_eV": -0.1}, "Cl 3p": {"electrons_per_atom": 5.6, "centre_eV": -2.86, "lower_mark_eV": -4.8, "upper_mark_eV": -1.3}}, "shares_within_0.3_eV_of_the_valence_band_top_percent": {"Ir 5d": 65, "Cl 3p": 32, "the rest": 3}, "shares_within_0.3_eV_of_the_conduction_band_bottom_percent": {"Ir 5d": 52, "Cl 3p": 32, "the rest": 16}, "shares_of_the_highest_filled_state_percent": {"Ir 5d": 64, "Cl 3p": 35, "the rest": 1}, "shares_of_the_lowest_empty_state_percent": {"Ir 5d": 52, "Cl 3p": 28, "the rest": 19}}, "structure": {"cell": {"a": 10.533}, "sites": [["Cs", "8c", 0.25, 0.25, 0.25], ["K", "4a", 0, 0, 0], ["Ir", "4b", 0.5, 0.5, 0.5], ["Cl", "24e", 0.2768, 0, 0]], "relaxed_in": "r²SCAN+rVV10", "starting_structure": "a calculated one from the Open Quantum Materials Database"}, "ground_state": {"method": "r²SCAN+rVV10", "program": "our DFT code", "energy_above_hull_meV_per_atom": 0, "magnetic_order": "none"}, "notes_on_the_results": {"notes": ["The highest energy at which Cs 5p holds most of the states is −7.25 eV, and the next band begins 1.55 eV above that. The highest energy at which K 3p holds most of the states is −12.85 eV, and the next band begins 5.30 eV above that."]}, "run_times": {"this_property": ["Our DFT code, r²SCAN+rVV10 single point with density of states (10 atoms, 4×4×4 k-mesh, 9×9×9 k-mesh for the density of states): 7 s on 16 vCPUs (AMD EPYC)."]}}